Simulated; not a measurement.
{"formula": "ZnHfF6", "space_group": "Fm-3m", "property": "dielectric response", "method": {"name": "r²SCAN perturbation theory, at 0 K", "program": "dft"}, "notes": ["The indices and the reflectance, at normal incidence, hold well below the gap and above the vibrations, and the polarisability is by Clausius and Mossotti's relation.", "Tensors have x along a and y in the plane of a and b, and a Born tensor is that of the atom at its site's listed position, with a row for each direction of the field.", "The listed frequencies are harmonic, at Γ and transverse, with each degenerate set given once, and a negative one is imaginary. Stability away from Γ wasn't calculated.", "The values leave out spin–orbit coupling.", "The remaining notes are on the crystal's structure and ground state.", "The gap of a halide in r²SCAN is typically 25 to 35% too narrow, by our tests."], "caution": "Some of these results are doubtful; see the notes after them.", "structure": {"cell": {"a": 8.029}, "sites": [["Zn", "4a", 0, 0, 0], ["Hf", "4b", 0.5, 0.5, 0.5], ["F", "24e", 0.251, 0, 0]], "relaxed_in": "r²SCAN", "starting_structure": "a calculated one from the Open Quantum Materials Database"}, "values": {"static_permittivity": null, "electronic_permittivity": 2.07, "ionic_permittivity": null, "refractive_index": 1.44, "principal_refractive_indices": [1.439, 1.439, 1.439], "birefringence": 0.0, "reflectance_below_the_gap": 0.032, "electronic_polarisability_Å3_per_formula_unit": 8.13, "static_permittivity_tensor": null, "electronic_permittivity_tensor": [[2.07, 0, 0], [0, 2.07, 0], [0, 0, 2.07]], "born_charges_e": [{"site": "Zn", "mean": 2.57}, {"site": "Hf", "mean": 4.61}, {"site": "F", "mean": -1.2, "tensor": [[-2.31, 0, 0], [0, -0.64, 0], [0, 0, -0.64]]}], "infrared_active_frequencies_cm-1": [168, 236, 508], "permittivity_that_each_adds": null, "other_optical_frequencies_cm-1": [-33, 130, 247, 494, 675], "highest_polar_longitudinal_frequency_cm-1": 623}, "ground_state": {"method": "r²SCAN", "program": "dft", "energy_above_hull_meV_per_atom": 14, "magnetic_order": "none"}, "notes_on_the_results": {"notes": ["The static permittivity is too unsure to count as a result. A vibration at Γ is imaginary, at 33i cm⁻¹, so in r²SCAN the crystal would distort, unless zero-point motion or heat holds it. The ions' response holds only at a minimum. Moving the atoms along the vibration at 33i cm⁻¹ would lower the space group to I4/m, R-3 or C2/m, or further, depending on how its components are combined. As calculated, the static permittivity would be 6.36.", "The lowest optical vibration's kinetic energy is 100% F, and the highest one's 100% F.", "The structure's symmetry forbids piezoelectricity."], "on_the_method": {"known_error": "In our tests against measurements, in r²SCAN, electronic permittivities under 5, in transition metals' compounds, were typically 10% off (4 crystals)."}}, "run_times": {"this_property": ["r²SCAN DFPT Γ-point phonons, permittivity and Born charges with their ground state (8 atoms, 4×4×4 k-mesh, further k-points of its own for the field's response): 25 s on 4 vCPUs (AMD EPYC)."]}}